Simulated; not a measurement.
{"series": "on bare Co(0001): first MCl₅ dissociates at its bond to Cl; and in this step the fragment gives Cl to the face", "what_changes": "the central atom M", "about": "These values are gathered from the members' own records, and the series may have further members that aren't given here. A pair of members is compared in the methods that have both. The methods disagree on it if two put it in opposite orders, each by more than any stated margin, and it's otherwise too close to tell if one is within that margin. Signs are counted likewise. A percentage is null where the mean size is within the margin. Agreement between methods doesn't show that they're right.", "quantities": [{"quantity": "the reaction energy, in eV", "methods_and_checks": ["Plane-wave PAW DFT on slabs in the DFT code, with no zero-point terms. A learned potential proposed the structures, r²SCAN+rVV10 converged them, and any other method is a single point on those. This sort of step hasn't been checked against measurements. Where 17 of our saddles' energies from the gas were set against experiments, mostly for small molecules on silicon and metals, r²SCAN+rVV10 was off by 0.38 eV on average (70% of their mean size), and too low in 16. On the same structures the error was 0.30 eV (55%) in rev-vdW-DF2, 0.28 eV (51%) in RPBE. The methods' agreement is therefore also counted without them."], "members": [{"member": "Mo", "r²SCAN+rVV10": 0.16, "rev-vdW-DF2": -0.13, "RPBE": -0.28}, {"member": "W", "r²SCAN+rVV10": -0.21, "rev-vdW-DF2": -0.21, "RPBE": -0.12}], "agreement": {"margin": 0.03, "rev-vdW-DF2 against r²SCAN+rVV10": {"on_each_member's_sign": {"agree": 1, "disagree": 1}, "on_each_pair's_order": {"agree": 1, "disagree": 0}, "mean_difference": -0.145, "mean_absolute_difference_as_percent_of_the_mean_size": 78.4, "mean_absolute_difference_in_changes_between_members_as_percent_of_their_mean_size": 78.4}, "RPBE against r²SCAN+rVV10": {"on_each_member's_sign": {"agree": 1, "disagree": 1}, "on_each_pair's_order": {"agree": 0, "disagree": 1}, "mean_difference": -0.175, "mean_absolute_difference_as_percent_of_the_mean_size": 143.2, "mean_absolute_difference_in_changes_between_members_as_percent_of_their_mean_size": 143.2}}}]}